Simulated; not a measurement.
{"formula": "V4Re", "space_group": "R-3m", "property": "orbital make-up of the electronic states", "method": {"name": "r²SCAN, with Löwdin's projections of the states", "program": "our DFT code", "known_error": "In our tests on 61 crystals, our DFT code and VASP agreed within 0.05 eV on a centre and 1 point on a share nine times in ten, but another choice of orbitals often changes a share by 10 to 60% of itself, and typically moves a centre by 0.1 eV, or by 0.3 for an early metal's d and 0.7 for a metal's p."}, "notes": ["Our DFT code projects the states on free atoms' orbitals, made orthogonal by Löwdin's method, and our own script averages over energy, so counts and shares are approximate.", "A shell's centre is the mean energy of the middle 80% of its filled states, over all its element's atoms, and its marks are the means around their 10% and 90% points. Its count includes its share of the bonds, so a formally empty shell has one too.", "Energies are from the Fermi level, and states are counted down to −12 eV, or −17 for V 3d. A shell may have gaps between its marks, so its centre is a mean and needn't be a level. Weight in a distant band can pull a mark far out, and the centre too.", "Densities of states are of both spins, and are converged to about 5%, except beside narrow peaks and in dips. Those at the Fermi level are averaged over about 0.1 eV, so beside a steep edge they take in its tail.", "The rest of the states lies in shells that aren't named, such as most elements' outer s, or in no orbital, as between the atoms. Most metals' empty p shells aren't projected on, so their neighbours' counts and shares take in part of that weight.", "These states are calculated without spin–orbit coupling, which would split Re 5d."], "structure": {"cell": {"a": 4.206, "c": 13.153}, "sites": [["V", "6c", 0, 0, 0.1965], ["V", "6c", 0, 0, 0.3995], ["Re", "3a", 0, 0, 0]], "relaxed_in": "r²SCAN", "starting_structure": "a calculated one from the Alexandria database"}, "values": {"filled_shells": {"V 3d": {"electrons_per_atom": 4.0, "centre_eV": -1.53, "lower_mark_eV": -3.6, "upper_mark_eV": -0.3}, "Re 5d": {"electrons_per_atom": 6.1, "centre_eV": -2.68, "lower_mark_eV": -3.9, "upper_mark_eV": -1.1}}, "states_at_the_fermi_level_per_eV_per_atom": 1.12, "mean_states_per_eV_per_atom_in_ranges_from_the_fermi_level": {"−1.5 to 0 eV": 1.5, "−0.3 to 0 eV": 1.32, "0 to 0.3 eV": 0.78, "0 to 1.5 eV": 0.62}, "shares_at_the_fermi_level_percent": {"V 3d": 82, "Re 5d": 5, "the rest": 13}, "states_at_the_fermi_level_per_eV_per_atom_of_its_element": {"V 3d": 1.14, "Re 5d": 0.3}}, "ground_state": {"method": "r²SCAN", "program": "our DFT code", "energy_above_hull_meV_per_atom": 0, "magnetic_order": "none"}, "notes_on_the_results": {"notes": ["Within 1.5 eV of the Fermi level the density of states, per eV and atom and averaged over about 0.1 eV, is highest (1.72) at −1.05 eV. It stays above half of that from −1.53 to +0.13 eV, which reaches beyond those 1.5 eV. Within 1.5 eV of the Fermi level it is lowest (0.47) at +0.75 eV."]}, "run_times": {"this_property": ["Our DFT code, r²SCAN single point with density of states (5 atoms, 10×10×10 k-mesh, 19×19×19 k-mesh for the density of states): 13 s on 16 vCPUs (Intel Xeon)."]}}